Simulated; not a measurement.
{"formula": "FeSn2", "space_group": "Fm-3m", "property": "relaxed structure and formation energy", "method": {"name": "r²SCAN", "program": "dft", "known_error": "On magnetic metals in our tests, it missed measured formation enthalpies by 0.08 eV per atom and volumes by 2% on average. Its competing phases and elements may have used any of our builds. Put on one zero, their energies agreed within 0.13 meV per atom in nine of ten, but about one magnetic run in fifty ended in another state."}, "notes": ["A learned potential took the relaxation's first steps, and DFT finished it. No distortion of lower symmetry was looked for, except any that an order of spins or orbitals brings, so the crystal may be unstable against one.", "The values with spin–orbit coupling rest on a further run, with no atom moved and the spins started along c. All the others leave it out.", "The hull is built from a list of measured and predicted phases of these elements, in the same method. Most of those were relaxed by a learned potential and then loosely by DFT, which in a few left the potential's cell as it was.", "In our tests the cohesive energies of 22 transition metals missed by 0.4 eV per atom on average, and a compound carries its elements' errors in proportion.", "The states at the Fermi level are averaged over about 0.1 eV.", "The formation energy is relative to ferromagnetic bcc Fe and grey Sn.", "r²SCAN puts the magnetic metals Cr, Fe and Co too low in energy beside many of their compounds, so one that has been made can seem unstable, most of all where that element is among its competing phases. In our tests, the formation energies of CoSb, Co₂P, Zr₂Co, HfCo₂, FeGe, FeSi and Cr₃Si lay about 0.1 to 0.2 eV per atom above measured ones, but those of Pt's alloys with Cr or Fe (CrPt₃, FePt, FePt₃ and Fe₃Pt) lay about as far below. r²SCAN puts grey tin, the reference for Sn, about 0.1 eV per atom too far below white tin, the metal (against the real difference in Mehl et al., arXiv:2010.07168). So a metal's formation energy can be about 0.1 eV too high for each Sn atom, as our fit to measured intermetallics also finds, with a wide scatter. That changes its energy above the hull only where elemental Sn is a competing phase.", "r²SCAN can give a metal moments that are too large, or that the real one lacks, and can choose the wrong order."], "caution": "Some of these results are doubtful; see the notes after them.", "structure": {"cell": {"a": 6.394}, "sites": [["Fe", "4a", 0, 0, 0], ["Sn", "8c", 0.25, 0.25, 0.25]], "relaxed_in": "r²SCAN", "before_relaxation": {"source": "a calculated one from the Alexandria database", "space_group": "Fm-3m", "cell": {"a": 6.277}, "sites": [["Fe", "4a", 0, 0, 0], ["Sn", "8c", 0.25, 0.25, 0.25]]}}, "values": {"formation_energy_eV_per_atom": 0.206, "energy_above_hull_meV_per_atom": 206, "cohesive_energy_eV_per_atom": 3.52, "band_gap_eV": 0.0, "states_at_fermi_level_per_eV_per_atom": 0.5, "unenhanced_sommerfeld_coefficient_mJ_per_K2_per_mol_of_atoms": 1.18, "density_g_per_cm3": 7.45, "volume_Å3_per_atom": 21.78, "magnetic_order": "antiferromagnetic", "kind_of_order_is_decided_in_this_method": true, "net_moment_μB_per_formula_unit": 0.0, "formation_energy_with_spin_orbit_eV_per_atom": 0.208, "band_gap_with_spin_orbit_eV": 0.0, "states_at_fermi_level_with_spin_orbit_per_eV_per_atom": 0.49, "dimensions_of_bonding": 3, "is_polar": false, "nearest_neighbours_Å": {"Fe–Sn": 2.77}, "neighbours": {"Fe": "8 Sn at 2.77 Å [cube]", "Sn": "4 Fe at 2.77 Å and 6 Sn at 3.20 Å"}, "lowest_mixture_of_other_formulas": [{"formula": "Sn", "share_of_atoms": 0.667}, {"formula": "Fe", "share_of_atoms": 0.333}], "energy_above_that_mixture_meV_per_atom": 206}, "measured": ["Measured on FeSn2 (I4/mcm): volume 18.92 Å³/atom (295 K, diffraction).", "Measured on FeSn2 (I4/mcm): volume 18.97 Å³/atom (diffraction)."], "notes_on_the_results": {"notes": ["Another structure of this formula, a measured one (COD 8102963) in space group I4/mcm, lies 81 meV per atom below the crystal. That structure has a formation energy of 0.125 eV per atom and 19.1 Å³ per atom, and is listed with 6 atoms in its primitive cell. On its own mesh of k-points, that structure's gap is zero in r²SCAN.", "In its magnetic order, a distortion strains the crystal by up to 1.3%, which is averaged out in the structure that is given."]}, "run_times": {"relaxation_and_ground_state": ["The learned potential PET-OMat, first guess at the structure, which DFT may not use (3 atoms): 10 s on 4 vCPUs (AMD EPYC).", "r²SCAN single point, 8 runs: from 4 s (3 atoms, 8×8×8 k-mesh, light settings) to 14 s (6 atoms, 640 k-points, spin-polarised) on 4 vCPUs (Intel Xeon), summing to 63 s.", "r²SCAN relaxation, 2 runs (spin-polarised): 12 s (3 atoms, 9×9×9 k-mesh, 5 steps) and 21 s (6 atoms, 256 k-points, 6 steps) on 4 vCPUs (Intel Xeon).", "r²SCAN relaxation (3 atoms, 15×15×15 k-mesh, spin-polarised, 4 steps): 10 s on 16 vCPUs (Intel Xeon).", "r²SCAN single point with band energies (6 atoms, 640 k-points, bands at 165 k-points, spin-polarised): 14 s on 16 vCPUs (Intel Xeon).", "r²SCAN single point with density of states (6 atoms, 245 k-points, 1,960-point k-mesh for the density of states, spin-polarised): 6 s on 16 vCPUs (Intel Xeon).", "r²SCAN+SOC single point with density of states (6 atoms, 245 k-points, 1,960-point k-mesh for the density of states): 90 s on 16 vCPUs (Intel Xeon).", "Together these used 39 vCPU-minutes."]}}